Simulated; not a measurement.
{"formula": "LaMg3Rh8", "space_group": "R3m", "property": "relaxed structure and formation energy", "method": {"name": "r²SCAN", "program": "dft", "known_error": "On alloys and other crystals with few anions or none in our tests, it missed measured formation enthalpies by 0.05 eV per atom and volumes by 1.5% on average. Its competing phases and elements may have used any of our builds. Put on one zero, their energies agreed within 0.13 meV per atom in nine of ten, but about one magnetic run in fifty ended in another state."}, "notes": ["The hull is built from a list of measured and predicted phases of these elements, in the same method. Most of those were relaxed by a learned potential and then loosely by DFT, which in a few left the potential's cell as it was.", "In our tests the cohesive energies of 22 transition metals missed by 0.4 eV per atom on average, and a compound carries its elements' errors in proportion.", "The states at the Fermi level are averaged over about 0.1 eV.", "A label such as Mg1 counts that element's sites, in the structure's order.", "The formation energy is relative to double hcp La, hcp Mg and fcc Rh.", "Our list of phases has no other structure of this formula, so none was compared."], "structure": {"cell": {"a": 5.204, "c": 25.673}, "sites": [["Mg", "3a", 0, 0, 0], ["Mg", "3a", 0, 0, 0.1163], ["Mg", "3a", 0, 0, 0.4829], ["La", "3a", 0, 0, 0.6127], ["Rh", "3a", 0, 0, 0.3008], ["Rh", "3a", 0, 0, 0.8], ["Rh", "9b", 0.165, 0.835, 0.386], ["Rh", "9b", 0.1674, 0.8326, 0.8809]], "relaxed_in": "r²SCAN", "before_relaxation": {"source": "a guess, made by putting other elements into a known structure and scaling its cell", "space_group": "R3m", "cell": {"a": 5.241, "c": 25.782}, "sites": [["Mg", "3a", 0, 0, 0], ["Mg", "3a", 0, 0, 0.1228], ["Mg", "3a", 0, 0, 0.4953], ["La", "3a", 0, 0, 0.6221], ["Rh", "3a", 0, 0, 0.3103], ["Rh", "3a", 0, 0, 0.81], ["Rh", "9b", 0.1666, 0.8334, 0.3936], ["Rh", "9b", 0.1666, 0.8334, 0.893]]}}, "values": {"formation_energy_eV_per_atom": -0.358, "energy_above_hull_meV_per_atom": 75, "cohesive_energy_eV_per_atom": 4.74, "band_gap_eV": 0.0, "states_at_fermi_level_per_eV_per_atom": 0.83, "unenhanced_sommerfeld_coefficient_mJ_per_K2_per_mol_of_atoms": 1.95, "density_g_per_cm3": 8.56, "volume_Å3_per_atom": 16.73, "magnetic_order": "none", "dimensions_of_bonding": 3, "is_polar": true, "nearest_neighbours_Å": {"Rh–Rh": 2.57, "Mg–Rh": 2.9, "La–Rh": 3.05}, "neighbours": {"Mg1": "12 Rh (6 at 2.93, 3 at 3.12 and 3 at 3.41 Å), 1 Mg at 2.99 Å and 3 La at 3.31 Å", "Mg2": "12 Rh (3 at 2.93, 3 at 3.04 and 6 at 3.07 Å) and 4 Mg (1 at 2.99 and 3 at 3.12 Å)", "Mg3": "12 Rh (3 at 2.90, 3 at 3.03 and 6 at 3.09 Å), 3 Mg at 3.12 Å and 1 La at 3.33 Å", "La": "12 Rh (3 at 3.05, 6 at 3.09 and 3 at 3.13 Å) and 4 Mg (3 at 3.31 and 1 at 3.33 Å)", "Rh1": "6 Rh (3 at 2.65 and 3 at 2.68 Å), 3 La at 3.05 Å and 3 Mg at 3.12 Å [icosahedron]", "Rh2": "6 Rh at 2.57 Å and 6 Mg (3 at 3.03 and 3 at 3.04 Å) [icosahedron]", "Rh3": "6 Rh at 2.57 to 2.65 Å, 5 Mg (1 at 2.90, 2 at 2.93 and 2 at 3.07 Å) and 1 La at 3.13 Å [icosahedron]", "Rh4": "6 Rh at 2.57 to 2.68 Å, 4 Mg (1 at 2.93, 2 at 3.09 and 1 at 3.41 Å) and 2 La at 3.09 Å [icosahedron]"}, "lowest_mixture_of_other_formulas": [{"formula": "MgRh3", "space_group": "Imm2", "share_of_atoms": 0.5, "formation_energy_eV_per_atom": -0.267, "structure_is_from": "the Materials Project"}, {"formula": "LaRh2", "space_group": "Fd-3m", "share_of_atoms": 0.25, "formation_energy_eV_per_atom": -0.731, "structure_is_from": "the Materials Project"}, {"formula": "MgRh", "space_group": "Pm-3m", "share_of_atoms": 0.25, "formation_energy_eV_per_atom": -0.467, "structure_is_from": "the Materials Project"}], "energy_above_that_mixture_meV_per_atom": 75}, "notes_on_the_results": {"notes": ["DFT reaches this structure both by itself and after a learned potential has taken the relaxation's first steps. No distortion of lower symmetry was looked for, except any that an order of spins or orbitals brings, so the crystal may be unstable against one.", "No lower state came from starting with parallel or opposed spins."]}, "run_times": {"relaxation_and_ground_state": ["The learned potential PET-MAD, first guess at the structure, which DFT may not use (12 atoms): 9 s on 4 vCPUs (AMD EPYC).", "r²SCAN single point, 10 runs (12 atoms): from 14 s (49 k-points, spin-polarised) to 1.8 min (500 k-points) on 4 vCPUs, summing to 7.5 min.", "r²SCAN single point, 3 runs (spin-polarised, light settings): from 15 s (12 atoms, 196 k-points) to 21 s (24 atoms, 98 k-points) on 16 vCPUs (AMD EPYC), summing to 54 s.", "r²SCAN relaxation (12 atoms, 196 k-points, 5 steps): 10 s on 16 vCPUs (AMD EPYC).", "r²SCAN relaxation (12 atoms, 108 k-points, 5 steps): 31 s on 4 vCPUs (Intel Xeon).", "r²SCAN single point with band energies (12 atoms, 256 k-points, bands at 150 k-points): 17 s on 16 vCPUs (AMD EPYC).", "Together these used 54 vCPU-minutes."]}}